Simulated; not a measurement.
{"formula": "ScHfCoSi2", "space_group": "C2/m", "property": "electric field gradients and quadrupole couplings", "method": {"name": "r²SCAN", "program": "dft", "known_error": "In our tests on 74 crystals, none a known magnet or with a U, 83 quadrupole couplings lay typically 10% from the measured ones, but small ones can be far off, and in four salts with nearly degenerate d orbitals Fe's Mössbauer splittings were mostly 1.6 to 3 times too large."}, "notes": ["The gradients are for atoms at rest. Vzz is the tensor's principal value of largest size. A coupling is the size of eQVzz/h, for the isotope's tabulated quadrupole moment Q (Stone, IAEA, INDC(NDS)-0833, 2021). A site's number counts its element's sites in the structure's order.", "Spin–orbit coupling is left out, which can move the gradients at and beside Hf. In our tests it moved some heavy elements' by next to nothing, and Bi's in Bi₂Se₃ by over half.", "The gradients are those of the magnetic state, whose order, uneven filling of the orbitals or slight distortion can give a site a gradient or an asymmetry that the structure's symmetry forbids. Where it makes a site's atoms differ, the largest is given. An NQR line leaves out the hyperfine field of that order, which would split it.", "The remaining notes are on the crystal's structure and ground state.", "r²SCAN puts the magnetic metals Cr, Fe and Co too low in energy beside many of their compounds, so one that has been made can seem unstable, most of all where that element is among its competing phases.", "r²SCAN can give a metal moments that are too large, or that the real one lacks, and can choose the wrong order."], "caution": "Some of these results are doubtful; see the notes after them.", "values": {"sites": {"Sc": {"Vzz_1e21_V_per_m2": -0.86, "asymmetry": 0.85, "Vzz_axis": "at 86° to its shortest bond (to Si)", "isotope": "45Sc", "quadrupole_coupling_size_MHz": 4.59, "highest_NQR_line_MHz": 0.907}, "Hf": {"Vzz_1e21_V_per_m2": 12.9, "asymmetry": 0.69, "isotope": "177Hf", "quadrupole_coupling_size_MHz": 1050, "highest_NQR_line_MHz": 214}, "Co": {"Vzz_1e21_V_per_m2": 4.8, "asymmetry": 0.84, "isotope": "59Co", "quadrupole_coupling_size_MHz": 48.8, "highest_NQR_line_MHz": 9.67}, "Si1": {"Vzz_1e21_V_per_m2": -2.59, "asymmetry": 0.79}, "Si2": {"Vzz_1e21_V_per_m2": 2.53, "asymmetry": 0.03}}}, "structure": {"cell": {"a": 9.734, "b": 3.902, "c": 9.353, "beta": 118.64}, "sites": [["Sc", "4i", 0.0022, 0, 0.1739], ["Hf", "4i", 0.1852, 0, 0.5993], ["Co", "4i", 0.2757, 0, 0.1285], ["Si", "4i", 0.3533, 0, 0.9304], ["Si", "4i", 0.4869, 0, 0.6246]], "relaxed_in": "r²SCAN", "starting_structure": "a guess, made by putting other elements into a known structure and scaling its cell"}, "ground_state": {"method": "r²SCAN", "program": "dft", "energy_above_hull_meV_per_atom": 3, "magnetic_order": "ferromagnetic", "kind_of_order_is_decided_in_this_method": false}, "notes_on_the_results": {"notes": ["At Hf, Co, Si1 and Si2, a coarser mesh of k-points may change the gradient by up to a quarter, or by 0.04 × 10²¹ V/m² where it is small.", "Where the asymmetry is near 1, Vzz's sign and axis say little.", "The remaining notes are on the crystal's structure and ground state.", "The magnetic order is undecided, since the lowest states are too close to rank with confidence."]}, "run_times": {"this_property": ["r²SCAN single point with electric field gradients, 2 runs (10 atoms, spin-polarised): 82 s (1,200 k-points) and 3.0 min (2,688 k-points) on 16 vCPUs (AMD EPYC)."]}}